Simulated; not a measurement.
{"formula": "ZnMnTe2", "space_group": "P-4m2", "property": "lattice thermal conductivity", "of": {"temperature_K": 600}, "method": {"name": "the phonons' Boltzmann equation with three-phonon, four-phonon and isotope scattering but none by spins, and wave-like tunnelling between branches, on forces from r²SCAN+rVV10", "program": "The DFT code, phono3py 4.13 and FourPhonon 1.3, with our own scripts for the force constants", "known_error": "In our tests near 300 K, some in PBEsol, crystals that were too anharmonic for this method or had imaginary modes came out at 0.3 to 4 times the measured value."}, "notes": ["The crystal is taken as perfectly ordered, and any mixing of its elements on one kind of site, as in a solid solution, would usually lower the conductivity, and greatly if their masses differ widely.", "The forces are those of the antiferromagnetic state that was calculated, at 0 K. Heat that the spins carry is left out, and so is their scattering of phonons. That scattering would lower the lattice's part, above all where the spins are disordered. In our test at 300 K, MnF₂, MnO and MnTe, and NiO and Fe₂O₃ with a U, came out at 0.7 to 1.4 times their measured conductivities, but Cr₂O₃ at 3.4 times.", "Wavevectors q are in the reciprocal axes of the conventional cell.", "The values leave out spin–orbit coupling.", "The remaining notes are on the crystal's structure and ground state.", "Without a U, the gap in r²SCAN+rVV10 of a compound with moments on an open d shell can be several times too narrow.", "With spin–orbit coupling a gap in r²SCAN+rVV10 is usually too narrow, so it needn't be nearer the real one than the gap without.", "r²SCAN+rVV10 can choose the wrong magnetic order, or give one to a crystal that really has none."], "caution": "Some of these results are doubtful; see the notes after them.", "values": {"conductivity_W_per_m_K": null}, "structure": {"cell": {"a": 4.34, "c": 6.246}, "sites": [["Zn", "1a", 0, 0, 0], ["Mn", "1c", 0.5, 0.5, 0.5], ["Te", "2g", 0, 0.5, 0.2419]], "relaxed_in": "r²SCAN+rVV10", "starting_structure": "a calculated one from the Materials Project"}, "ground_state": {"method": "r²SCAN+rVV10", "program": "dft", "energy_above_hull_meV_per_atom": 21, "magnetic_order": "antiferromagnetic"}, "notes_on_the_results": {"notes": ["The conductivity isn't settled, since in displacements as large as thermal motion's at 600 K the cubic forces are 31.9% of the harmonic ones, and we trust force constants of the lattice at rest only up to 30%. Its phonons' widths are on average 3.5% of their frequencies. The fitted force constants give no imaginary phonon.", "The solution itself came to 3.99 W/(m K), as a mean over directions. That and the figures below may be far off, and count as no values. In our tests, crystals that were too anharmonic mostly came out at 0.4 to 0.9 times their measured conductivities, but CuI at 4 times. The force constants were fitted to the forces in 90 randomly displaced supercells, with Born charges found by perturbation theory with PBEsol+U, on the crystal as relaxed in that, with a U of 3.9 eV on Mn.", "By direction, the solution came to 4.10 W/(m K) in the plane of a and b, and 3.77 along c.", "The heat capacity is 1.39 MJ/(m³ K). In displacements as large as classical thermal motion's, the cubic forces are 32% of the harmonic ones. The strongest bonds set that figure, which says little of a loosely held atom. Over all the modes, most of which carry little heat, the phonons' widths are on average 3.5% of their frequencies, and would be 1.1% without four-phonon scattering. Four-phonon collisions make 40% of the scattering of those that carry the heat.", "Half of the heat is carried by phonons below 29 cm⁻¹, and nine tenths below 69, in a spectrum that reaches 220 and whose widest gap runs from 136 to 163. Half is carried by free paths of over 78 nm, in modes that hold 0.91% of the heat capacity. Half is carried by phonons that are faster than 1.8 km/s, and half by those that live longer than 44 ps. These medians follow whichever modes still carry the heat, so more scattering can raise them.", "By frequency, 29% of the heat is carried below 20 cm⁻¹, and from there, in steps of 10 cm⁻¹, the shares are 23, 18, 9, 6, 5, 2, 2 and 2%, with 4% above 100. By branch, counted from the lowest at each wavevector, the first 6 carry 27, 31, 26, 6, 9 and 1%, and the other 6 together 0%.", "These are the 8 modes with the largest shares of the heat on this mesh of 3,757 wavevectors, each with its number of equivalent wavevectors, its frequency, speed and lifetime, and their joint share: branch 3 at q = (1/17, 0, 0), ×4, 16 cm⁻¹, 3.6 km/s, 160 ps, 3.7%; branch 3 at q = (1/17, 0, 1/13), ×8, 24 cm⁻¹, 3.8 km/s, 86 ps, 3.7%; branch 3 at q = (1/17, 1/17, 0), ×4, 22 cm⁻¹, 3.4 km/s, 110 ps, 1.9%; branch 2 at q = (1/17, 0, 1/13), ×8, 10 cm⁻¹, 1.7 km/s, 200 ps, 1.7%; branch 1 at q = (2/17, 1/17, 1/13), ×16, 19 cm⁻¹, 1.9 km/s, 110 ps, 1.7%; branch 2 at q = (2/17, 1/17, 1/13), ×16, 20 cm⁻¹, 1.9 km/s, 96 ps, 1.6%; branch 2 at q = (1/17, 1/17, 1/13), ×8, 16 cm⁻¹, 2.0 km/s, 130 ps, 1.5%; branch 3 at q = (0, 0, 1/13), ×2, 14 cm⁻¹, 3.5 km/s, 160 ps, 1.5%. The modes nearest Γ also stand for the longer waves that the mesh misses, so their shares, and those of the lowest frequencies, depend on the mesh. The four-phonon rates are sampled at random, so the lifetime and share of a mode that is scattered mostly that way can be far off.", "It would be 83% higher without four-phonon scattering, 1% higher with one isotope of each element, and the same by relaxation times. The rise without four-phonon scattering is more than those collisions' share suggests, partly since it rests on modes with little other scattering, which are sampled coarsely. Tunnelling between modes gives 2% of it, or 0.07 W/(m K), which is left out of the shares of the heat above. Our own correction for the longest sound waves, which phono3py's mesh samples poorly, gives 10% of the conductivity. In grains of 100 nm, whose walls scatter every phonon, it is 2.23 W/(m K), or 56% as much. That includes 0.07 W/(m K) of tunnelling, which was calculated again with the walls' scattering added to the modes' widths. Of the heat in those grains, tunnelling aside, half is carried below 39 cm⁻¹ and nine tenths below 89, and the lowest three branches carry 72%. With tunnelling, the conductivity within such a grain is 2.33 W/(m K) along a, 2.33 along b and 2.03 along c.", "By the fitted force constants, the lowest optical mode at Γ is 52 cm⁻¹, moving the atoms mostly perpendicular to c, with 60% of its kinetic energy on Te, 22% on Zn and 18% on Mn; and the lowest mode of the waves that double the cell, at R, is 35 cm⁻¹, with 63% of its kinetic energy on Te, 24% on Zn and 13% on Mn. Under 40 cm⁻¹ the fit can be off by tens of cm⁻¹, and can hide a weak instability. A mode can be low because its atoms are heavy, so these shares needn't show which atom is held most loosely.", "A separate calculation of its harmonic spectrum, by frozen waves, found no imaginary mode at its own wavevectors."]}, "run_times": {"this_property": ["Drawing of randomly displaced supercells: 1 s on 4 vCPUs (Intel Xeon).", "r²SCAN+rVV10 single point, 6 runs (spin-polarised): from 3 s (32 atoms, 12 k-points) to 4 s (40 atoms, 12 k-points) on one H100 GPU, summing to 23 s.", "r²SCAN+rVV10 single point, 50 runs (spin-polarised): from 10 s (24 atoms, 9 k-points) to 36 s (40 atoms, 9 k-points) on 16 vCPUs, summing to 17 min.", "r²SCAN+rVV10 single point, 38 runs (spin-polarised): from 25 s (24 atoms, 9 k-points) to 3.3 min (32 atoms, 9 k-points) on 4 vCPUs, summing to 43 min.", "PBEsol+U single point, 2 runs (8 atoms, spin-polarised): 10 s (144 k-points) and 13 s (36 k-points) on 4 vCPUs.", "PBEsol+U relaxation (8 atoms, 36 k-points, spin-polarised, 5 steps): 10 s on 4 vCPUs (AMD EPYC 9R45).", "PBEsol+U single point with band energies (8 atoms, 144 k-points, bands at 49 k-points, spin-polarised): 36 s on 4 vCPUs (Intel Xeon 6975P-C).", "PBEsol+U single point with band energies (8 atoms, 144 k-points, bands at 13 k-points, spin-polarised): 8 s on 16 vCPUs (AMD EPYC).", "PBEsol+U DFPT permittivity and Born charges with their ground state (8 atoms, 75 k-points, 576-point k-mesh for the field's response in a reduced basis, 1,600-point k-mesh for the sum of the electric susceptibility, spin-polarised): 3.8 min on one H100 GPU.", "phono3py and FourPhonon, phonon Boltzmann transport with three-phonon scattering and randomly sampled four-phonon processes, after a fit of force constants to given forces (4 atoms, 3,757 three-phonon q-points): 3.5 min on 16 vCPUs (AMD EPYC).", "Together these used 8.4 vCPU-hours and 4.2 min of an H100."]}}